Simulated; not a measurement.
{"formula": "Sr2Pd3Sb3", "space_group": "Immm", "property": "Mössbauer parameters", "of": {"nucleus": "121Sb"}, "method": {"name": "r²SCAN+rVV10", "program": "dft", "known_error": "In our tests its isomer shifts missed 16 measured ones by 0.5 mm/s on average, and its quadrupole couplings missed 83 measured ones of various elements, three of them Sb's, by 10% in the median."}, "notes": ["The parameters are for atoms at rest. Velocities are for the γ ray of 37.13 keV. The coupling is eQVzz, for the ground level's tabulated quadrupole moment Q of −543 mb (Stone, IAEA, INDC(NDS)-0833, 2021). A site's number counts its element's sites in the structure's order.", "The isomer shift is against InSb, from the density at the nucleus by a straight line that is fitted to the measured shifts of 16 sites. In our tests that line put InSb itself at +0.47 mm/s, and not at zero. How well it ranks similar crystals hasn't been tested.", "Spin–orbit coupling is left out, which can move the gradients at and beside Sb. In our tests it moved some heavy elements' by next to nothing, and Bi's in Bi₂Se₃ by over half."], "values": {"sites": {"Sb1": {"isomer_shift_mm_per_s": 0.84, "quadrupole_coupling_mm_per_s": -9.27, "Vzz_1e21_V_per_m2": 21.1, "asymmetry": 0.05, "Vzz_axis": "along c (towards a neighbouring Sb)"}, "Sb2": {"isomer_shift_mm_per_s": 1.1, "quadrupole_coupling_mm_per_s": -11.64, "Vzz_1e21_V_per_m2": 26.5, "asymmetry": 0.08, "Vzz_axis": "along c (towards a neighbouring Sb)"}, "Sb3": {"isomer_shift_mm_per_s": 1.52, "quadrupole_coupling_mm_per_s": -4.58, "Vzz_1e21_V_per_m2": 10.4, "asymmetry": 0.38, "Vzz_axis": "along c (towards a neighbouring Pd)"}}, "mean_isomer_shift_mm_per_s": 1.15}, "structure": {"cell": {"a": 4.497, "b": 4.615, "c": 37.927}, "sites": [["Sr", "4i", 0, 0, 0.1767], ["Sr", "4j", 0.5, 0, 0.4305], ["Pd", "2a", 0, 0, 0], ["Pd", "2c", 0.5, 0.5, 0], ["Pd", "4j", 0.5, 0, 0.1088], ["Pd", "4j", 0.5, 0, 0.2484], ["Sb", "4i", 0, 0, 0.2857], ["Sb", "4i", 0, 0, 0.3614], ["Sb", "4j", 0.5, 0, 0.0402]], "relaxed_in": "r²SCAN+rVV10", "starting_structure": "a calculated one, made by putting other elements into a structure from the Materials Project or the Crystallography Open Database and relaxing it with the learned potential PET-OMat"}, "ground_state": {"method": "r²SCAN+rVV10", "program": "dft", "energy_above_hull_meV_per_atom": 7, "magnetic_order": "none"}, "notes_on_the_results": {"notes": ["By Löwdin's projections, Sb1's valence shell holds 1.53 s and 3.48 p electrons, of which the p orbital along the axis of Vzz holds 0.99 electrons, and the two across it 1.25 each on average; Sb2's valence shell holds 1.49 s and 3.68 p electrons, of which the p orbital along the axis of Vzz holds 1.01 electrons, and the two across it 1.33 each on average; Sb3's valence shell holds 1.48 s and 3.58 p electrons, of which the p orbital along the axis of Vzz holds 1.09 electrons, and the two across it 1.25 each on average. These counts move charge from anions to cations, so they compare only between sites with like neighbours, and to about 0.03 electron. In our tests such counts followed large changes of a gradient, but not always those of about 10%. In a few test crystals an s electron was worth about −19 mm/s of shift, and a p electron +1."]}, "run_times": {"this_property": ["r²SCAN+rVV10 single point with electric field gradients, 2 runs (16 atoms): 33 s (484 k-points) and 37 s (256 k-points) on 16 vCPUs.", "r²SCAN+rVV10 single point (16 atoms, 256 k-points): 40 s on 16 vCPUs (AMD EPYC).", "Together these used 29 vCPU-minutes."]}}